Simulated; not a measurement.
{"material": "amorphous SiO₂/largely crystalline HfO₂ with an oxide layer of Y, at 10.9×10¹⁴ cations/cm²", "family": "thinner and thicker dipole layers between amorphous silica and largely crystalline hafnia", "design": {"dopant": "Y", "codopant": null, "share": 50, "cations": 12}, "added_cations_1e14_per_cm2": {"Y": 10.88}, "method": "Learned potentials made this structure. NEP89 quenched the two films, and PET-MAD relaxed them, and then, with every mass set to 25 u, melted the middle of the stack at 5000 K, held it at 3200 K for 4.5 ps, cooled it to 1400 K in 9 ps and then to 100 K, and relaxed it. r²SCAN at 500 eV (PAW, Γ point, dipole correction) then relaxed it for up to 12 steps, towards 0.12 eV/Å. Atoms tagged 0 stayed where the potentials put them, and those tagged 2 moved as one body. The undoped stacks' and crystalline oxides' values were calculated beforehand in the DFT code, with the same PAW files. A threshold shift is the vacuum step of a blank, which is the same stack with a layer of HfO₂, less this stack's. The blank's layer has as many cations as this one. What HSE06 adds to the blank is taken from a blank with eight. No cell was tested for whether bonds still join the silica to the hafnia.", "check_against_measurements": "At this dose the method failed its check. With La, Al and Y, mean shifts from the blank were 0.37 V off, where predicting no shift gives 0.29, though the three came out in the measured order. From the stack with no layer, which wasn't the check's zero, they were 0.20 V off. The measured values were interpolated or scaled from other doses, and the other elements and quantities are unchecked at this one. Measured with Y alone, in other stacks: −0.14 V for 0.1 nm of its oxide, and −0.22 V for 0.7 nm (Zheng et al., IEEE Transactions on Electron Devices, 2022).", "limits": "There is no silicon channel, gate metal or fixed charge, and the layer was put at the interface by hand. The potentials have no explicit long-range electrostatics. PET-MAD's energies favour large dipoles more than r²SCAN's do, so it probably exaggerates differences between layers. The slab's free faces can set its gap. The melt's height is fixed by an assumed volume for each oxide, which the added thickness mostly repeats.", "note": "This is one small glass. Its step scatters from glass to glass by 0.6 to 1.2 V, depending on the layer, so only the mean of many is a prediction. A state's shares are as the DFT code divides it among the atoms, and another division would give other shares.", "zero_of_the_shifts": "The blank only adds HfO₂ to HfO₂, which should shift nothing, yet its vacuum step lies 0.41 ± 0.05 V from that of the stack with no layer, for an unknown cause. So the zero of these shifts is unsure by about that much, and those from the blank were mostly more negative than the measured ones.", "threshold_shift_of_all_cells_V": {"mean": -0.667, "standard_error": 0.079, "cells": 128, "mean_from_the_stack_with_no_layer": -0.257}, "r2SCAN": {"vacuum_step_hafnia_less_silica_eV": -0.347, "slab_gap_eV": 4.126, "highest_filled_state_shares": {"O": 0.95, "Si": 0.01, "Hf": 0.01, "Y": 0.03}, "lowest_empty_state_shares": {"O": 0.61, "Si": 0.08, "Hf": 0.06, "Y": 0.26}, "threshold_shift_V": -1.122, "largest_force_left_eV_per_angstrom": 0.131, "dopants": {"Y": {"effective_coordination_number": 5.8, "oxygen_bond_angstrom": 2.283, "share_of_its_oxygens_on_Si": 0.37, "share_of_its_oxygens_on_Hf": 0.59}}, "Si_O_Si_bridges": 42, "oxygens_on_one_Si": 12, "O_O_bonds": 0}, "structure_from_the_learned_potentials": {"cell_angstrom": [10.5, 10.5, 31.0], "elements": "O O Si O O O O O O O Si O O O Si Si O O Si Si O O Si Si O O Si O Si Si O Si Si Si Si Si O Si Si O Si O Si O O O O O Si O O O O O O Si O O O O O O O Si O O Si O O O O O O Hf Hf Hf O O O Hf O O O O O Hf O O O Hf Hf Hf O O O Hf O O O O O Hf O O O O O O O Hf O O O O Hf O Hf O O Hf Hf O O O Hf O O O O O Hf O Hf Hf Hf Hf O Hf O O O Hf O Hf O O O O O Y Y Y O O Y Y O Y O Y O O O Y Y Y O Y O O O O O Y", "tags": "101000101101001011110110100000111000111111111010111100001000001000010111221122212111221111121222212112122121221211111212211122222221111211122221111111111111111111111111111111", "positions_angstrom": [[8.556, 8.809, 10.321], [10.096, 2.97, 6.372], [1.143, 10.044, 11.692], [10.276, 7.886, 8.495], [8.275, 9.634, 7.852], [0.673, 5.413, 7.613], [8.327, 4.945, 10.669], [6.567, 9.819, 5.707], [1.115, 6.198, 10.086], [0.959, 0.76, 12.737], [7.968, 6.648, 6.721], [5.877, 6.82, 13.599], [10.433, 0.871, 7.916], [6.603, 4.826, 8.713], [6.305, 7.551, 12.233], [10.237, 1.318, 6.362], [5.728, 4.945, 15.745], [9.19, 4.196, 17.829], [8.199, 1.724, 12.343], [1.525, 4.932, 11.064], [8.426, 7.992, 5.865], [4.033, 2.244, 11.483], [5.356, 2.949, 12.145], [3.906, 7.888, 8.271], [3.507, 6.928, 11.817], [9.047, 0.356, 5.737], [1.273, 0.52, 8.747], [5.052, 3.951, 6.891], [8.095, 9.594, 6.239], [8.754, 8.41, 8.803], [5.863, 4.086, 11.124], [3.81, 8.406, 11.332], [3.238, 2.635, 10.083], [2.573, 0.771, 6.207], [4.541, 2.48, 7.342], [5.128, 10.182, 6.372], [2.631, 9.407, 11.882], [9.835, 5.326, 16.752], [8.818, 9.134, 11.869], [7.835, 8.086, 12.658], [6.765, 5.16, 10.308], [5.306, 8.81, 11.929], [4.938, 3.652, 15.229], [2.705, 4.15, 10.249], [1.867, 4.901, 12.662], [2.347, 10.496, 7.643], [6.57, 1.946, 12.548], [4.578, 6.407, 8.122], [9.327, 3.715, 10.357], [0.191, 3.939, 11.194], [6.392, 6.627, 10.887], [8.65, 2.357, 10.915], [7.896, 7.128, 8.29], [5.435, 1.147, 7.054], [3.135, 2.264, 6.546], [9.962, 4.317, 7.334], [8.337, 0.116, 12.228], [4.354, 2.448, 8.948], [2.32, 7.533, 8.032], [6.473, 6.124, 6.364], [8.878, 5.3, 6.611], [1.109, 0.936, 5.526], [3.978, 8.56, 9.726], [0.96, 6.769, 8.507], [9.624, 3.639, 8.781], [4.681, 8.892, 7.257], [5.628, 5.337, 7.514], [1.964, 1.764, 9.58], [3.78, 10.468, 5.448], [10.41, 9.003, 12.256], [3.329, 3.778, 15.551], [0.866, 10.113, 10.058], [5.819, 5.634, 23.542], [7.074, 2.132, 25.123], [3.48, 7.355, 20.169], [6.036, 2.174, 21.33], [8.542, 5.636, 23.728], [5.82, 2.132, 23.541], [5.782, 0.383, 25.498], [5.97, 9.195, 18.088], [5.78, 7.389, 25.497], [4.632, 0.334, 21.809], [5.703, 9.24, 15.819], [2.209, 8.982, 19.641], [0.527, 3.884, 25.489], [9.658, 7.384, 24.016], [4.837, 5.749, 19.963], [9.975, 7.482, 21.862], [7.145, 0.458, 21.462], [3.486, 0.188, 19.996], [8.666, 3.926, 20.125], [7.076, 9.131, 25.123], [7.386, 5.517, 19.673], [3.294, 2.135, 23.737], [5.822, 9.129, 23.54], [9.657, 3.884, 24.015], [0.528, 0.384, 25.49], [1.909, 3.687, 21.244], [8.544, 9.133, 23.729], [4.662, 3.879, 21.766], [4.828, 9.051, 19.925], [4.406, 7.387, 24.027], [0.355, 4.331, 15.849], [8.224, 7.382, 25.546], [2.969, 3.884, 25.549], [4.661, 7.403, 21.902], [5.781, 3.886, 25.498], [1.953, 0.906, 18.516], [8.221, 3.884, 25.542], [1.819, 9.133, 25.123], [9.909, 3.814, 21.902], [0.527, 7.384, 25.49], [7.222, 7.376, 21.631], [10.004, 5.542, 20.046], [6.167, 5.65, 21.486], [7.067, 0.292, 17.696], [0.625, 2.067, 21.457], [0.57, 5.628, 23.533], [4.466, 4.063, 18.101], [1.82, 5.632, 25.122], [7.076, 5.634, 25.123], [7.319, 9.076, 19.675], [2.084, 3.477, 18.246], [3.991, 7.292, 17.924], [9.657, 0.385, 24.017], [3.292, 9.137, 23.737], [2.968, 0.385, 25.552], [3.292, 5.636, 23.736], [0.567, 2.132, 23.535], [8.223, 0.383, 25.544], [4.408, 0.385, 24.028], [9.96, 0.344, 21.878], [0.892, 9.792, 18.118], [0.766, 9.109, 21.418], [6.18, 9.166, 21.488], [4.408, 3.886, 24.026], [1.976, 7.387, 21.6], [3.52, 4.045, 19.952], [2.308, 5.731, 19.722], [0.569, 9.129, 23.535], [8.54, 2.133, 23.729], [1.821, 2.134, 25.121], [2.966, 7.384, 25.55], [0.897, 5.579, 21.389], [10.001, 2.283, 19.772], [4.327, 2.046, 19.792], [2.972, 6.762, 15.303], [8.547, 9.599, 15.066], [5.418, 2.191, 15.746], [8.465, 0.512, 19.533], [5.984, 5.587, 17.899], [8.732, 7.347, 19.992], [7.278, 2.416, 19.699], [9.884, 0.447, 17.625], [0.259, 2.54, 17.541], [0.591, 3.158, 13.944], [0.391, 6.35, 17.445], [0.09, 10.34, 14.762], [4.92, 3.71, 13.531], [3.743, 5.805, 13.596], [8.738, 6.046, 15.826], [6.91, 7.524, 17.437], [1.933, 0.469, 21.286], [6.952, 0.51, 15.609], [7.426, 7.6, 15.236], [2.377, 5.437, 17.098], [1.457, 9.34, 16.246], [3.699, 2.109, 17.411], [7.238, 3.907, 21.699], [4.205, 10.357, 17.845], [10.127, 9.158, 19.678], [9.03, 2.254, 13.617], [0.806, 1.704, 15.477], [3.553, 8.585, 16.2]]}, "structure_after_r2SCAN": {"cell_angstrom": [10.5, 10.5, 31.0], "elements": "O O Si O O O O O O O Si O O O Si Si O O Si Si O O Si Si O O Si O Si Si O Si Si Si Si Si O Si Si O Si O Si O O O O O Si O O O O O O Si O O O O O O O Si O O Si O O O O O O Hf Hf Hf O O O Hf O O O O O Hf O O O Hf Hf Hf O O O Hf O O O O O Hf O O O O O O O Hf O O O O Hf O Hf O O Hf Hf O O O Hf O O O O O Hf O Hf Hf Hf Hf O Hf O O O Hf O Hf O O O O O Y Y Y O O Y Y O Y O Y O O O Y Y Y O Y O O O O O Y", "tags": "101000101101001011110110100000111000111111111010111100001000001000010111221122212111221111121222212112122121221211111212211122222221111211122221111111111111111111111111111111", "positions_angstrom": [[8.559, 8.805, 10.301], [10.096, 2.97, 6.372], [1.097, 10.127, 11.68], [10.276, 7.886, 8.495], [8.275, 9.634, 7.852], [0.673, 5.413, 7.613], [8.351, 5.02, 10.64], [6.567, 9.819, 5.707], [1.09, 6.201, 10.062], [0.925, 0.915, 12.618], [7.968, 6.648, 6.721], [5.734, 6.888, 13.432], [10.433, 0.871, 7.916], [6.603, 4.826, 8.713], [6.223, 7.595, 12.088], [10.237, 1.318, 6.362], [5.162, 5.027, 15.374], [8.649, 4.207, 17.327], [8.154, 1.728, 12.351], [1.516, 4.933, 10.997], [8.426, 7.992, 5.865], [4.041, 2.149, 11.399], [5.324, 2.922, 12.055], [3.906, 7.888, 8.271], [3.447, 7.006, 11.68], [9.047, 0.356, 5.737], [1.273, 0.52, 8.747], [5.052, 3.951, 6.891], [8.095, 9.594, 6.239], [8.754, 8.41, 8.803], [5.924, 4.021, 11.056], [3.749, 8.498, 11.264], [3.22, 2.618, 10.054], [2.573, 0.771, 6.207], [4.541, 2.48, 7.342], [5.128, 10.182, 6.372], [2.59, 9.487, 11.88], [9.319, 5.316, 16.274], [8.755, 9.164, 11.839], [7.753, 8.085, 12.542], [6.776, 5.162, 10.288], [5.27, 8.89, 11.798], [4.472, 3.655, 14.944], [2.711, 4.141, 10.216], [1.851, 4.954, 12.568], [2.347, 10.496, 7.643], [6.528, 1.972, 12.639], [4.578, 6.407, 8.122], [9.311, 3.749, 10.354], [0.201, 3.919, 11.15], [6.318, 6.63, 10.781], [8.577, 2.449, 10.964], [7.896, 7.128, 8.29], [5.435, 1.147, 7.054], [3.135, 2.264, 6.546], [9.962, 4.317, 7.334], [8.216, 0.147, 12.053], [4.354, 2.448, 8.948], [2.32, 7.533, 8.032], [6.473, 6.124, 6.364], [8.878, 5.3, 6.611], [1.109, 0.936, 5.526], [3.918, 8.674, 9.665], [0.96, 6.769, 8.507], [9.624, 3.639, 8.781], [4.681, 8.892, 7.257], [5.628, 5.337, 7.514], [1.938, 1.779, 9.553], [3.78, 10.468, 5.448], [10.336, 9.132, 12.285], [2.826, 3.816, 14.988], [0.85, 10.112, 10.042], [5.266, 5.68, 23.01], [6.521, 2.178, 24.592], [2.962, 7.427, 19.69], [5.466, 2.226, 20.825], [7.99, 5.682, 23.197], [5.267, 2.178, 23.01], [5.229, 0.429, 24.967], [5.436, 9.205, 17.661], [5.228, 7.434, 24.966], [4.089, 0.423, 21.314], [5.285, 9.268, 15.451], [1.67, 9.023, 19.145], [-0.026, 3.93, 24.958], [9.106, 7.43, 23.485], [4.267, 5.778, 19.477], [9.422, 7.53, 21.3], [6.594, 0.519, 20.983], [2.934, 0.268, 19.54], [8.103, 3.956, 19.638], [6.524, 9.176, 24.592], [6.815, 5.519, 19.167], [2.742, 2.181, 23.206], [5.27, 9.175, 23.008], [9.104, 3.93, 23.484], [-0.025, 0.429, 24.959], [1.351, 3.754, 20.702], [7.991, 9.179, 23.198], [4.114, 3.92, 21.254], [4.282, 9.157, 19.475], [3.854, 7.433, 23.496], [-0.024, 4.347, 15.49], [7.671, 7.428, 25.015], [2.416, 3.93, 25.018], [4.128, 7.457, 21.386], [5.228, 3.932, 24.967], [1.342, 0.974, 18.186], [7.669, 3.93, 25.01], [1.266, 9.179, 24.592], [9.366, 3.848, 21.374], [-0.026, 7.43, 24.959], [6.682, 7.395, 21.087], [9.44, 5.577, 19.52], [5.629, 5.676, 20.98], [6.542, 0.326, 17.31], [0.101, 2.104, 20.944], [0.017, 5.674, 23.002], [3.824, 4.156, 17.531], [1.268, 5.678, 24.59], [6.523, 5.68, 24.592], [6.778, 9.14, 19.24], [1.511, 3.536, 17.853], [3.751, 7.51, 17.505], [9.105, 0.431, 23.486], [2.739, 9.182, 23.206], [2.415, 0.431, 25.021], [2.74, 5.682, 23.204], [0.014, 2.178, 23.004], [7.671, 0.429, 25.013], [3.855, 0.431, 23.497], [9.397, 0.39, 21.327], [0.368, 9.842, 17.672], [0.194, 9.134, 20.904], [5.654, 9.205, 20.999], [3.856, 3.932, 23.495], [1.438, 7.428, 21.091], [2.967, 4.082, 19.42], [1.772, 5.834, 19.148], [0.016, 9.175, 23.004], [7.987, 2.179, 23.198], [1.268, 2.18, 24.59], [2.414, 7.43, 25.019], [0.336, 5.639, 20.849], [9.438, 2.299, 19.274], [3.766, 2.109, 19.281], [2.597, 6.809, 15.05], [8.13, 9.726, 14.743], [4.88, 2.2, 15.478], [7.904, 0.555, 19.138], [5.361, 5.716, 17.466], [8.139, 7.37, 19.37], [6.719, 2.46, 19.211], [9.437, 0.505, 16.893], [-0.268, 2.587, 17.159], [0.841, 3.169, 13.793], [-0.214, 6.419, 16.976], [-0.359, 10.61, 14.611], [4.711, 3.741, 13.295], [3.66, 5.899, 13.496], [8.268, 5.952, 15.262], [6.606, 7.576, 17.147], [1.392, 0.49, 20.847], [6.487, 0.584, 15.252], [7.169, 7.737, 14.999], [1.77, 5.492, 16.698], [0.968, 9.319, 15.854], [2.942, 2.079, 16.854], [6.699, 3.946, 21.216], [3.609, 10.408, 17.356], [9.554, 9.23, 19.129], [9.037, 2.08, 13.65], [1.021, 1.751, 15.406], [3.084, 8.736, 15.76]]}, "run_times": ["melt and quench of 2 cells with the learned potential PET-MAD, 64 runs (174 atoms): 2,222 to 5,512 s each on 4 vCPUs (AMD EPYC, Intel Xeon).", "r²SCAN relaxation, 128 runs (174 atoms): 111 to 937 s each on 16 vCPUs (AMD EPYC, Intel Xeon).", "HSE06 single point, 4 runs (174 atoms): 446 to 554 s each on 16 vCPUs (AMD EPYC)."]}